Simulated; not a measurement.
{"formula": "FeIrZn", "space_group": "Cmcm", "property": "Bader charges", "method": {"name": "r²SCAN, with Bader's analysis of the density", "program": "our DFT code", "known_error": "In our tests on over 100 crystals, our DFT code's and VASP's mean charges of an element differed by 0.01 e in the median, and by about 0.3 e at most, in perchlorates, where our DFT code's match a calculation with all the electrons."}, "notes": ["A Bader charge is not an oxidation state: in a salt it's usually smaller, and in an alloy it also counts how the atoms share the space.", "Our own script averages the atoms' charges, and gives any maximum of the density on a bond between two like atoms of a non-metal or metalloid to those atoms.", "Electrons between the atoms, as in an electride, count as an atom's unless the density has a maximum there.", "The values leave out spin–orbit coupling.", "The remaining notes are on the crystal's structure and ground state.", "r²SCAN puts the magnetic metals Cr, Fe and Co too low in energy beside many of their compounds, so one that has been made can seem unstable, most of all where that element is among its competing phases.", "r²SCAN can give a metal moments that are too large, or that the real one lacks, and can choose the wrong order."], "caution": "The crystal's structure or ground state is in some doubt; see the notes after the results.", "values": {"mean_charges_e": {"Fe": 0.64, "Ir": -0.98, "Zn": 0.35}, "mean_basin_volumes_Å3": {"Fe": 10.1, "Ir": 18.4, "Zn": 11.4}}, "structure": {"cell": {"a": 2.802, "b": 13.387, "c": 4.252}, "sites": [["Fe", "4c", 0, 0.0581, 0.25], ["Ir", "4c", 0, 0.3959, 0.25], ["Zn", "4c", 0, 0.7262, 0.25]], "relaxed_in": "r²SCAN", "starting_structure": "a calculated one from the Alexandria database"}, "ground_state": {"method": "r²SCAN", "program": "our DFT code", "energy_above_hull_meV_per_atom": 61, "magnetic_order": "antiferromagnetic"}, "notes_on_the_results": {"notes": ["The remaining notes are on the crystal's structure and ground state.", "In its magnetic order, a distortion shifts atoms by up to 0.01 Å, which is averaged out in the structure that is given."]}, "run_times": {"this_property": ["Our DFT code, r²SCAN single point with Bader charges (12 atoms, 576 k-points, spin-polarised): 64 s on 16 vCPUs (AMD EPYC)."]}}